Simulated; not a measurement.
{"formula": "TlInTe2", "space_group": "I4/mcm", "property": "sound speeds, the Debye temperature, and rough estimates of the thermal conductivity", "method": {"name": "Christoffel's equation for sound, starting from the crystal as relaxed in PBE", "program": "dft", "run_in": "PBE", "by_quantity": ["Debye temperature, longitudinal speed of sound, transverse speed of sound: PBE, from the elastic constants"], "in_general": "The elastic constants, from strained cells in the ground state's own method, give the speeds and the Debye temperature. Cahill's model gives the conductivity of a glass, and Slack's formula a rough one for the crystal, with no scattering calculated and the anharmonicity guessed from Poisson's ratio. In our test on 51 measured crystals, with r²SCAN's elastic constants, Slack's was typically off by a factor of 2.6, either way. The ground state's own program gives the stresses. Our own scripts fit the elastic constants to them, and apply the published formulas."}, "values": {"longitudinal_sound_speed_of_a_polycrystal_in_km/s": 2.2, "shear_sound_speed_of_a_polycrystal_in_km/s": 1.24, "Debye_mean_of_the_sound_speeds_in_km/s": 1.36, "highest_sound_speed_in_any_direction_in_km/s": 2.7, "lowest_sound_speed_in_any_direction_in_km/s": 1.03, "acoustic_impedance_of_a_polycrystal_in_MRayl": 15.1, "Debye_temperature_from_the_elastic_constants_in_K": 125, "least_lattice_thermal_conductivity_at_300_K_by_Cahill's_model_in_W/(m_K)": 0.24, "lattice_thermal_conductivity_at_300_K_by_Slack's_formula_in_W/(m_K)": 0.9}, "structure": {"cell": {"a": 8.711, "c": 7.314}, "sites": [["Tl", "4a", 0, 0, 0.25], ["In", "4b", 0, 0.5, 0.25], ["Te", "8h", 0.1785, 0.6785, 0]], "relaxed_in": "PBE", "starting_structure": "a measured one from the Crystallography Open Database"}, "notes_on_the_results": {"notes": ["Sound, from the elastic constants by the DFT code's PBE: in a polycrystal 2.20 km/s lengthwise and 1.24 in shear, from a bulk modulus of 19.3 GPa, a shear modulus of 10.6 GPa and a density of 6.87 g/cm³. Its acoustic impedance is 15.1 MRayl.", "The three waves' speeds in km/s are 2.03, 1.23 and 1.21 along a; 2.70, 1.23 and 1.23 along c. Over all directions they range from 1.03 to 2.70.", "Debye temperature: 125 K, from a mean speed of 1.36 km/s, which is over the single crystal's directions and weights the slowest waves most.", "Cahill's model gives 0.24 W/(m K) at 300 K for the conductivity that its lattice would have as a glass, which is roughly the least that it could have.", "Slack's formula gives 0.94 W/(m K) at 300 K, for 8 atoms in the primitive cell and a Grüneisen parameter of 1.59, which is only guessed from Poisson's ratio, 0.27. No scattering of phonons was calculated."]}, "run_times": {"this_calculation": ["PBE relaxation in a fixed cell for the elastic constants, 3 runs (8 atoms, 192 k-points): from 15 s (4 steps) to 19 s (5 steps) on 16 vCPUs, summing to 52 s.", "PBE relaxation in a fixed cell for the elastic constants, 2 runs (8 atoms, 192 k-points): 13 s (1 step) and 68 s (4 steps) on 4 vCPUs (Intel Xeon).", "Together these used 19 vCPU-minutes."]}}